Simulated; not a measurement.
{"formula": "TiNi4Zn", "space_group": "F-43m", "property": "Bader charges", "method": {"name": "r²SCAN, with Bader's analysis of the density", "program": "our DFT code", "known_error": "In our tests on over 100 crystals, our DFT code's and VASP's mean charges of an element differed by 0.01 e in the median, and by about 0.3 e at most, in perchlorates, where our DFT code's match a calculation with all the electrons."}, "notes": ["A Bader charge is not an oxidation state: in a salt it's usually smaller, and in an alloy it also counts how the atoms share the space.", "Our own script averages the atoms' charges, and gives any maximum of the density on a bond between two like atoms of a non-metal or metalloid to those atoms.", "Electrons between the atoms, as in an electride, count as an atom's unless the density has a maximum there."], "values": {"mean_charges_e": {"Ti": 1.5, "Ni": -0.42, "Zn": 0.2}, "mean_basin_volumes_Å3": {"Ti": 9.9, "Ni": 12.2, "Zn": 12.5}}, "structure": {"cell": {"a": 6.576}, "sites": [["Ti", "4a", 0, 0, 0], ["Ni", "16e", 0.6246, 0.6246, 0.6246], ["Zn", "4c", 0.25, 0.25, 0.25]], "relaxed_in": "r²SCAN", "starting_structure": "a calculated one from the Alexandria database"}, "ground_state": {"method": "r²SCAN", "program": "our DFT code", "energy_above_hull_meV_per_atom": 101, "magnetic_order": "none"}, "run_times": {"this_property": ["Our DFT code, r²SCAN single point with Bader charges (6 atoms, 11×11×11 k-mesh): 21 s on 4 vCPUs (Intel Xeon)."]}}